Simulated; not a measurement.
{"formula": "CoTaSe4", "space_group": "Pmn2_1", "property": "electric field gradients and quadrupole couplings", "method": {"name": "r²SCAN+rVV10", "program": "dft", "known_error": "In our tests on 74 crystals, 83 quadrupole couplings of various elements lay typically 10% from the measured ones, and within 25% four times in five, though small ones can be far off."}, "notes": ["The gradients are for atoms at rest. Vzz is the tensor's principal value of largest size. A coupling is the size of eQVzz/h, for the isotope's tabulated quadrupole moment Q (Stone, IAEA, INDC(NDS)-0833, 2021). A site's number counts its element's sites in the structure's order.", "Spin–orbit coupling is left out, which can move the gradients at and beside Ta. In our tests it moved some heavy elements' by next to nothing, and Bi's in Bi₂Se₃ by over half."], "caution": "Some of these results are doubtful; see the notes after them.", "structure": {"cell": {"a": 3.489, "b": 11.706, "c": 12.28}, "sites": [["Co", "2a", 0, 0.0311, 0], ["Co", "2a", 0, 0.2359, 0.4927], ["Ta", "2a", 0, 0.5552, -0.006], ["Ta", "2a", 0, 0.7597, 0.4994], ["Se", "2a", 0, 0.0587, 0.4007], ["Se", "2a", 0, 0.1774, 0.8611], ["Se", "2a", 0, 0.3543, 0.113], ["Se", "2a", 0, 0.3819, 0.632], ["Se", "2a", 0, 0.5588, 0.3818], ["Se", "2a", 0, 0.7097, 0.8627], ["Se", "2a", 0, 0.8539, 0.0917], ["Se", "2a", 0, 0.9149, 0.6303]], "relaxed_in": "r²SCAN+rVV10", "starting_structure": "a guess, made by putting other elements into a known structure and scaling its cell"}, "values": {"sites": {"Co1": {"Vzz_1e21_V_per_m2": -0.33, "asymmetry": 0.14, "Vzz_axis": "at 88° to its shortest bond (to Se)", "isotope": "59Co", "quadrupole_coupling_size_MHz": 3.36, "highest_NQR_line_MHz": 0.718}, "Co2": {"Vzz_1e21_V_per_m2": -0.43, "asymmetry": 0.81, "Vzz_axis": "at 82° to its shortest bond (to Se)", "isotope": "59Co", "quadrupole_coupling_size_MHz": 4.36, "highest_NQR_line_MHz": 0.868}, "Ta1": {"Vzz_1e21_V_per_m2": -14.8, "asymmetry": 0.07, "isotope": "181Ta", "quadrupole_coupling_size_MHz": 1135, "highest_NQR_line_MHz": 243}, "Ta2": {"Vzz_1e21_V_per_m2": -15.1, "asymmetry": 0.1, "isotope": "181Ta", "quadrupole_coupling_size_MHz": 1155, "highest_NQR_line_MHz": 247}, "Se1": {"Vzz_1e21_V_per_m2": -9.06, "asymmetry": 0.12}, "Se2": {"Vzz_1e21_V_per_m2": 14.9, "asymmetry": 0.16}, "Se3": {"Vzz_1e21_V_per_m2": -5.1, "asymmetry": 0.38}, "Se4": {"Vzz_1e21_V_per_m2": 14.7, "asymmetry": 0.16}, "Se5": {"Vzz_1e21_V_per_m2": -5.59, "asymmetry": 0.28}, "Se6": {"Vzz_1e21_V_per_m2": -20.4, "asymmetry": 0.09}, "Se7": {"Vzz_1e21_V_per_m2": -9.28, "asymmetry": 0.19}, "Se8": {"Vzz_1e21_V_per_m2": -19.8, "asymmetry": 0.11}}}, "ground_state": {"method": "r²SCAN+rVV10", "program": "dft", "energy_above_hull_meV_per_atom": 0, "magnetic_order": "none"}, "notes_on_the_results": {"notes": ["By Löwdin's projections, Co1's d orbitals hold 7.84 electrons, and dxy + dx²−y² − (dxz + dyz)/2 − dz² is −0.02, with z along the axis of Vzz; Co2's d orbitals hold 7.84 electrons, and dxy + dx²−y² − (dxz + dyz)/2 − dz² is −0.02, with z along the axis of Vzz. These counts move charge from anions to cations, so they compare only between sites with like neighbours, and to about 0.03 electron. A positive imbalance makes Vzz more positive, but uneven p orbitals, which aren't counted, often outweigh it.", "At Ta1, Ta2, Se1, Se2, Se3, Se4, Se5, Se6, Se7 and Se8, a coarser mesh of k-points may change the gradient by up to a quarter, or by 0.04 × 10²¹ V/m² where it is small.", "Where the asymmetry is near 1, Vzz's sign and axis say little.", "The remaining notes are on the crystal's structure and ground state.", "The ground state's bands, in r²SCAN+rVV10, touch or overlap only slightly, and that functional can close a real gap."]}, "run_times": {"this_property": ["r²SCAN+rVV10 single point with electric field gradients, 2 runs (24 atoms): 85 s (180 k-points) and 3.5 min (384 k-points) on 16 vCPUs (Intel Xeon).", "r²SCAN+rVV10 single point (24 atoms, 180 k-points): 1.9 min on 16 vCPUs (Intel Xeon).", "Together these used 1.8 vCPU-hours."]}}